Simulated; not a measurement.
{"formula": "SrCaOTe", "space_group": "P4/nmm", "property": "elastic stiffness", "method": {"name": "r²SCAN, from the stresses under strains of about 1% with the atoms relaxed, at 0 K", "program": "dft", "known_error": "In our tests of r²SCAN on semiconductors and insulators without moments, the bulk modulus was typically 6% from the measured one (167 crystals), and the shear modulus 4%, mostly too high (57)."}, "notes": ["The constants are the independent ones, in Voigt's notation, with x along a and y in the plane of a and b.", "The first three moduli are a polycrystal's, as Hill's means of Reuss's and Voigt's bounds, and they give the sound speeds and the Debye temperature. The hydrostatic bulk modulus is a single crystal's, in the limit of zero pressure. The minimum conductivity is Cahill's estimate of what vibrations alone would carry in the same solid fully disordered, at high temperature, and isn't the crystal's.", "An elastically stable crystal can still have unstable vibrations.", "The values leave out spin–orbit coupling.", "The remaining notes are on the crystal's structure and ground state.", "The gap in r²SCAN is typically 20 to 30% too narrow, by our tests.", "With spin–orbit coupling a gap in r²SCAN is usually too narrow, so it needn't be nearer the real one than the gap without."], "caution": "Some of these results are doubtful; see the notes after them.", "structure": {"origin_choice": 2, "cell": {"a": 4.604, "c": 9.447}, "sites": [["Sr", "2c", 0.25, 0.25, 0.3251], ["Ca", "2a", 0.75, 0.25, 0], ["O", "2c", 0.25, 0.25, 0.0693], ["Te", "2c", 0.25, 0.25, 0.693]], "relaxed_in": "r²SCAN", "starting_structure": "a calculated one from the Open Quantum Materials Database"}, "values": {"bulk_modulus_GPa": 51.4, "shear_modulus_GPa": 21.9, "young_modulus_GPa": 57.5, "poisson_ratio": 0.31, "elastically_stable": true, "elastic_constants_GPa": {"C11": 87.5, "C12": 80.2, "C13": 13.6, "C33": 88.1, "C44": 17.9, "C66": 71.4}, "density_g_per_cm3": 4.5, "hydrostatic_bulk_modulus_GPa": 49.8, "bulk_modulus_bounds_GPa": [49.8, 53.1], "shear_modulus_bounds_GPa": [11.9, 31.8], "universal_anisotropy_index": 8.4, "bulk_over_shear_modulus": 2.35, "young_moduli_along_x_y_z_GPa": [14.0, 14.0, 85.9], "linear_compressibilities_along_x_y_z_per_TPa": [5.17, 5.17, 9.75], "longitudinal_sound_speed_km_per_s": 4.23, "transverse_sound_speed_km_per_s": 2.21, "mean_sound_speed_km_per_s": 2.47, "debye_temperature_K": 251, "minimum_lattice_thermal_conductivity_W_per_m_K": 0.56}, "ground_state": {"method": "r²SCAN", "program": "dft", "energy_above_hull_meV_per_atom": 97, "magnetic_order": "none"}, "notes_on_the_results": {"notes": ["The crystal is so anisotropic that its polycrystal's shear modulus, and what follows from that, is only a rough guide.", "The remaining notes are on the crystal's structure and ground state.", "The crystal's relaxation began in space group Pbcm with 16 atoms in the primitive cell, and ended within 0.03 Å of the higher symmetry of space group P4/nmm."]}, "run_times": {"this_property": ["r²SCAN relaxation in a fixed cell for the elastic constants, 2 runs (8 atoms, 100 k-points, 4 steps): 5 to 14 s each on 16 vCPUs.", "r²SCAN relaxation in a fixed cell for the elastic constants, 3 runs (8 atoms, 100 k-points): from 10 s (1 step) to 28 s (5 steps) on 4 vCPUs (Intel Xeon), summing to 65 s.", "Together these used 9.4 vCPU-minutes."]}}